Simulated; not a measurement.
{"formula": "BaReH9", "space_group": "P6_3/mmc", "property": "relaxed structure and formation energy", "method": {"name": "r²SCAN", "program": "dft", "known_error": "On compounds other than oxides and halides in our tests, it missed measured formation enthalpies by 0.06 eV per atom and volumes by 1.6% on average. Its competing phases and elements may have used any of our builds. Put on one zero, their energies agreed within 0.13 meV per atom in nine of ten, but about one magnetic run in fifty ended in another state."}, "notes": ["A learned potential took the relaxation's first steps, and DFT finished it. No distortion of lower symmetry was looked for, except any that an order of spins or orbitals brings, so the crystal may be unstable against one.", "The values with spin–orbit coupling rest on a further run, with no atom moved. All the others leave it out.", "The hull is built from a list of measured and predicted phases of these elements, in the same method. Most of those were relaxed by a learned potential and then loosely by DFT, which in a few left the potential's cell as it was.", "In our tests the cohesive energies of 22 transition metals missed by 0.4 eV per atom on average, and a compound carries its elements' errors in proportion.", "The formation energy leaves out zero-point energy, which matters with so much hydrogen.", "A label such as H1 counts that element's sites, in the structure's order.", "The formation energy is relative to bcc Ba, hcp Re and H₂ molecules.", "The gap in r²SCAN is typically 20 to 30% too narrow, by our tests.", "With spin–orbit coupling a gap in r²SCAN is usually too narrow, so it needn't be nearer the real one than the gap without."], "values": {"formation_energy_eV_per_atom": -0.348, "energy_above_hull_meV_per_atom": 0, "cohesive_energy_eV_per_atom": 3.13, "band_gap_eV": 4.32, "gap_is_direct": true, "least_direct_gap_eV": 4.32, "density_g_per_cm3": 4.88, "volume_Å3_per_atom": 10.29, "magnetic_order": "none", "formation_energy_with_spin_orbit_eV_per_atom": -0.341, "band_gap_with_spin_orbit_eV": 4.07, "least_direct_gap_with_spin_orbit_eV": 4.07, "dimensions_of_bonding": 3, "is_polar": false, "nearest_neighbours_Å": {"Re–H": 1.66, "Ba–H": 2.77}, "neighbours": {"Ba": "18 H (6 at 2.77 and 12 at 2.89 Å)", "Re": "9 H (3 at 1.66 and 6 at 1.70 Å) [ReH₉ tricapped trigonal prism]", "H1": "1 Re at 1.66 Å and 2 Ba at 2.77 Å", "H2": "1 Re at 1.70 Å and 2 Ba at 2.89 Å"}, "shortest_distances_of_other_pairs_Å": {"Ba–Re": 3.85}, "lowest_mixture_of_other_formulas": [{"formula": "H2", "share_of_atoms": 0.5}, {"formula": "Ba2ReH7", "space_group": "Cm", "share_of_atoms": 0.455, "formation_energy_eV_per_atom": -0.506, "structure_is_by_analogy": true}, {"formula": "Re", "share_of_atoms": 0.045}], "energy_above_that_mixture_meV_per_atom": -118}, "measured": ["The measured bulk modulus is 23.9 ± 1 GPa, from a fit up to 32.9 GPa, at room temperature, by x-ray diffraction under pressure, on a powder (Wanene, thesis, 2011).", "The measured highest Raman-active phonon that isn't an LO mode is 1991 cm⁻¹, at room temperature, by Raman spectroscopy, on a powder (Wanene, thesis, 2011).", "Measured: density 4.86 g/cm³."], "structure": {"cell": {"a": 5.202, "c": 9.664}, "sites": [["Ba", "2a", 0, 0, 0], ["Re", "2c", "1/3", "2/3", 0.25], ["H", "6h", 0.1493, 0.2986, 0.25], ["H", "12k", 0.4672, 0.9344, 0.1262]], "relaxed_in": "r²SCAN", "before_relaxation": {"source": "a calculated one from the Materials Project", "space_group": "P6_3/mmc", "cell": {"a": 5.225, "c": 9.69}, "sites": [["Ba", "2a", 0, 0, 0], ["Re", "2c", "1/3", "2/3", 0.25], ["H", "6h", 0.1497, 0.2994, 0.25], ["H", "12k", 0.4668, 0.9336, 0.1264]]}}, "notes_on_the_results": {"notes": ["Through its 18 H, Ba shares faces with 2 Ba and 6 Re, and edges with 6 Ba. Through its 9 H, Re shares faces with 6 Ba.", "Another structure of this formula, one from the Materials Project in space group Cmcm, lies 1 meV per atom above the crystal, which counts as a tie, and has nearly the same volume.", "The relaxed crystal is itself among the listed phases, one from the Materials Project, and the Materials Project or the COD lists a sample in its space group.", "No moments survive from a start with parallel spins.", "The band gap is direct, at Γ."]}, "run_times": {"relaxation_and_ground_state": ["r²SCAN single point, 3 runs (22 atoms): from 6 s (32 k-points) to 10 s (196 k-points) on 4 vCPUs (AMD EPYC), summing to 25 s.", "r²SCAN relaxation (22 atoms, 75 k-points, 7 steps): 10 s on 4 vCPUs (AMD EPYC).", "r²SCAN single point with band energies (22 atoms, 75 k-points, bands at 48 k-points): 7 s on 16 vCPUs (AMD EPYC).", "r²SCAN single point with band energies (22 atoms, 75 k-points, bands at 3 k-points): 6 s on 4 vCPUs (AMD EPYC).", "r²SCAN+SOC single point with band energies, 2 runs (22 atoms, 32 k-points): 7 s (bands at 8 k-points) and 7 s (with a search for the band edges over many further k-points) on 16 vCPUs (AMD EPYC).", "Together these used 8.3 vCPU-minutes."]}}